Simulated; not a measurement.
{"formula": "CoGa", "space_group": "P2_1", "property": "Bader charges", "method": {"name": "r²SCAN, with Bader's analysis of the density", "program": "our DFT code", "known_error": "In our tests on over 100 crystals, our DFT code's and VASP's mean charges of an element differed by 0.01 e in the median, and by about 0.3 e at most, in perchlorates, where our DFT code's match a calculation with all the electrons."}, "notes": ["Sites are numbered by element in the order of the structure's list, and are given only where an element's atoms differ by 0.05 e or more.", "A Bader charge is not an oxidation state: in a salt it's usually smaller, and in an alloy it also counts how the atoms share the space.", "Our own script averages the atoms' charges, and gives any maximum of the density on a bond between two like atoms of a non-metal or metalloid to those atoms.", "Electrons between the atoms, as in an electride, count as an atom's unless the density has a maximum there.", "The remaining notes are on the crystal's structure and ground state.", "r²SCAN puts the magnetic metals Cr, Fe and Co too low in energy beside many of their compounds, so one that has been made can seem unstable, most of all where that element is among its competing phases.", "r²SCAN can give a metal moments that are too large, or that the real one lacks, and can choose the wrong order."], "caution": "The crystal's structure or ground state is in some doubt; see the notes after the results.", "structure": {"cell": {"a": 4.64, "b": 4.567, "c": 4.661, "beta": 90.84}, "sites": [["Co", "2a", 0.094, 0, 0.3757], ["Co", "2a", 0.3859, 0.2157, 0.8532], ["Ga", "2a", 0.101, 0.521, 0.1427], ["Ga", "2a", 0.4199, 0.7049, 0.6583]], "relaxed_in": "r²SCAN", "starting_structure": "a calculated one from the Alexandria database"}, "values": {"mean_charges_e": {"Co": -0.22, "Ga": 0.22}, "charges_of_unlike_sites_e": {"Co1": -0.19, "Co2": -0.26}, "mean_basin_volumes_Å3": {"Co": 12.3, "Ga": 12.4}}, "ground_state": {"method": "r²SCAN", "program": "our DFT code", "energy_above_hull_meV_per_atom": 84, "magnetic_order": "antiferromagnetic", "kind_of_order_is_decided_in_this_method": false}, "notes_on_the_results": {"notes": ["The remaining notes are on the crystal's structure and ground state.", "The crystal's relaxation began in space group P2_13 with 8 atoms in the primitive cell, and didn't keep that symmetry.", "The crystal lies 84 meV per atom above another structure of this formula, a measured one (COD 1540151) in space group Pm-3m.", "The magnetic order is undecided, since the lowest states are too close to rank with confidence.", "Against the structure on which the magnetic orders were first compared, the lowest one's relaxation strains the crystal by up to 1.6% and shifts atoms by up to 0.10 Å."]}, "run_times": {"this_property": ["Our DFT code, r²SCAN single point with Bader charges (16 atoms, 512 k-points, spin-polarised): 5.5 min on 16 vCPUs (AMD EPYC)."]}}